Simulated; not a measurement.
{"formula": "Sc2Mn4Cu3C3", "space_group": "C2/c", "property": "plasma frequency and Fermi velocity", "method": {"name": "r²SCAN", "program": "The DFT code and BoltzTraP2 26.3.1", "known_error": "In our tests on 28 metals, its plasma frequencies missed the measured ones by 13% in the median and were mostly too high, most of all in the magnets Fe and FeSn, at 1.7 and 2.6 times the measured."}, "notes": ["BoltzTraP2 interpolated the bands from 1530 irreducible k-points. The sums over the Fermi surface are at 300 K, without spin–orbit coupling. The plasma frequency is Drude's, unscreened. All electrons are taken to have one mean free path λ, which isn't calculated. Correlations that make electrons heavier are left out.", "These are the figures of the magnetic order that is given, and can change much with that order.", "The remaining notes are on the crystal's structure and ground state.", "r²SCAN can give a metal moments that are too large, or that the real one lacks, and can choose the wrong order."], "values": {"plasma_frequency_eV": 1.59, "rms_fermi_velocity_1e5_m_per_s": 1.52, "resistivity_times_mean_free_path_1e-16_ohm_m2": 31.2, "lowest_plasma_frequency_eV": 1.06, "highest_plasma_frequency_eV": 1.82, "resistivity_times_mean_free_path_along_best_axis_1e-16_ohm_m2": 23.2, "resistivity_times_mean_free_path_along_worst_axis_1e-16_ohm_m2": 64.2}, "structure": {"cell": {"a": 8.824, "b": 5.107, "c": 12.861, "beta": 103.69}, "sites": [["Sc", "8f", 0.0406, 0.0804, 0.883], ["Mn", "8f", 0.1096, 0.406, 0.0778], ["Mn", "8f", 0.228, 0.4208, 0.4216], ["Cu", "4e", 0, 0.4281, 0.25], ["Cu", "8f", 0.2435, 0.1561, 0.2525], ["C", "4c", 0.25, 0.25, 0], ["C", "8f", 0.0878, 0.2641, 0.5004]], "relaxed_in": "r²SCAN", "starting_structure": "a calculated one from the Open Quantum Materials Database"}, "ground_state": {"method": "r²SCAN", "program": "dft", "energy_above_hull_meV_per_atom": 72, "magnetic_order": "antiferromagnetic"}, "notes_on_the_results": {"notes": ["The plasma frequency is 1.82 eV along b, 1.77 along a and 1.06 normal to the ab plane, with a root mean square of 1.59. On their own k-mesh, these sums have 0.49 states per eV and atom at the Fermi level.", "The resistivity times λ is 23.2 × 10⁻¹⁶ Ω m² along b, 26.7 at 2° from a and 64.2 at 2° from the normal to the ab plane, with a harmonic mean of 31.2."]}, "run_times": {"this_property": ["r²SCAN single point with band energies, 15 runs (24 atoms, 300 k-points, spin-polarised): from 2.4 min (bands at 86 k-points) to 7.8 min (bands at 306 k-points) on 16 vCPUs, summing to 51 min.", "BoltzTraP2, band interpolation and Boltzmann transport, 4 runs (24 atoms): from 4 s (20 bands, 86 irreducible k-points) to 15 s (22 bands, 1,530 irreducible k-points) on 4 vCPUs (AMD EPYC), summing to 30 s.", "Together these used 14 vCPU-hours."]}}